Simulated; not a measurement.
{"formula": "Rh6In2C", "space_group": "P4/mmm", "property": "relaxed structure and formation energy", "method": {"name": "r²SCAN", "program": "dft", "known_error": "On alloys and other crystals with few anions or none in our tests, it missed measured formation enthalpies by 0.05 eV per atom and volumes by 1.5% on average. Its competing phases and elements may have used any of our builds. Put on one zero, their energies agreed within 0.13 meV per atom in nine of ten, but about one magnetic run in fifty ended in another state."}, "notes": ["A learned potential took the relaxation's first steps, and DFT finished it. No distortion of lower symmetry was looked for, except any that an order of spins or orbitals brings, so the crystal may be unstable against one.", "The hull is built from a list of measured and predicted phases of these elements, in the same method. Most of those were relaxed by a learned potential and then loosely by DFT, which in a few left the potential's cell as it was.", "In our tests the cohesive energies of 22 transition metals missed by 0.4 eV per atom on average, and a compound carries its elements' errors in proportion.", "The states at the Fermi level are averaged over about 0.1 eV.", "A label such as Rh1 counts that element's sites, in the structure's order."], "structure": {"cell": {"a": 4.057, "c": 7.817}, "sites": [["Rh", "2e", 0, 0.5, 0.5], ["Rh", "2f", 0, 0.5, 0], ["Rh", "2g", 0, 0, 0.2575], ["In", "2h", 0.5, 0.5, 0.2601], ["C", "1a", 0, 0, 0]], "relaxed_in": "r²SCAN", "before_relaxation": {"source": "a calculated one, made by putting other elements into a structure from the Materials Project or the Crystallography Open Database and relaxing it with the learned potential PET-OMat", "space_group": "P4/mmm", "cell": {"a": 4.098, "c": 7.833}, "sites": [["Rh", "2e", 0, 0.5, 0.5], ["Rh", "2f", 0, 0.5, 0], ["Rh", "2g", 0, 0, 0.2588], ["In", "2h", 0.5, 0.5, 0.2605], ["C", "1a", 0, 0, 0]]}}, "values": {"formation_energy_eV_per_atom": -0.196, "energy_above_hull_meV_per_atom": 64, "cohesive_energy_eV_per_atom": 5.2, "band_gap_eV": 0.0, "states_at_fermi_level_per_eV_per_atom": 0.9, "unenhanced_sommerfeld_coefficient_mJ_per_K2_per_mol_of_atoms": 2.11, "density_g_per_cm3": 11.09, "volume_Å3_per_atom": 14.3, "magnetic_order": "none", "dimensions_of_bonding": 3, "is_polar": false, "nearest_neighbours_Å": {"Rh–C": 2.01, "Rh–In": 2.76}, "neighbours": {"Rh1": "4 In at 2.76 Å and 8 Rh (4 at 2.78 and 4 at 2.87 Å) [cuboctahedron]", "Rh2": "2 C at 2.03 Å (180° apart), 8 Rh (4 at 2.86 and 4 at 2.87 Å) and 4 In at 2.87 Å", "Rh3": "1 C at 2.01 Å, 8 Rh (4 at 2.78 and 4 at 2.86 Å) and 4 In at 2.87 Å", "In": "12 Rh (4 at 2.76 and 8 at 2.87 Å) [cuboctahedron]", "C": "6 Rh (2 at 2.01 and 4 at 2.03 Å) [CRh₆ octahedron]"}, "shortest_distances_of_other_pairs_Å": {"In–In": 3.75}, "lowest_mixture_of_other_formulas": [{"formula": "RhIn", "space_group": "Pm-3m", "share_of_atoms": 0.444, "formation_energy_eV_per_atom": -0.515, "structure_is_from": "the Materials Project"}, {"formula": "Rh", "share_of_atoms": 0.444}, {"formula": "C", "share_of_atoms": 0.111}], "energy_above_that_mixture_meV_per_atom": 33}, "notes_on_the_results": {"notes": ["The formation energy is relative to fcc Rh, tetragonal In and graphite.", "The crystal lies 64 meV per atom above another structure of this formula, one built by analogy with a form of Rh₆In₂B, in space group Fm-3m. That structure has a formation energy of −0.260 eV per atom and 14.2 Å³ per atom, and is listed with 9 atoms in its primitive cell. On its own mesh of k-points, that structure's gap is zero in r²SCAN.", "No lower state came from starting with parallel or opposed spins."]}, "run_times": {"relaxation_and_ground_state": ["The learned potential PET-MAD, first guess at the structure, which DFT may not use (9 atoms): 10 s on 4 vCPUs (Intel Xeon).", "r²SCAN single point, 16 runs: from 7 s (9 atoms, 294 k-points, light settings) to 38 s (18 atoms, 144 k-points, spin-polarised, light settings) on 4 vCPUs, summing to 4.2 min.", "r²SCAN single point (18 atoms, 144 k-points, spin-polarised, light settings): 15 s on 16 vCPUs (AMD EPYC).", "r²SCAN relaxation (9 atoms, 294 k-points, 5 steps): 14 s on 4 vCPUs (AMD EPYC).", "r²SCAN relaxation (9 atoms, 648 k-points, 6 steps): 9 s on 16 vCPUs (AMD EPYC).", "r²SCAN single point with band energies (9 atoms, 384 k-points, bands at 160 k-points): 18 s on 4 vCPUs (AMD EPYC).", "Together these used 26 vCPU-minutes."]}}